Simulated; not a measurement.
{"property": "capture of carriers at a defect's level", "host": "α-quartz SiO₂", "formula": "SiO2", "space_group": "P3_221", "defect": "P on a site of Si next to an interstitial O", "symbol": "P_Si–O_i", "level": "(0/-1)", "method": "Every value is calculated by DFT, and not measured, in our plane-wave PAW DFT code. Each is under its method's name: the screened hybrid HSE06; DD-r²SCAN, which is r²SCAN with a share of 1/ε∞ = 0.417 of unscreened exact exchange; the middle-range hybrid HISS; or plain r²SCAN, whose gap is too narrow. The cell has 144 sites, on r²SCAN's lattice, with one mean-value k-point and smooth cutoffs centred on 510 eV (HSE06 and HISS) and 540 eV (DD-r²SCAN and r²SCAN). Each charge's start came from a search of many sites, shapes and spins in r²SCAN and HSE06, on an earlier build. HSE06 relaxed those starts. To find two states that a downhill path joins, one charge's structure is then given the other charge and relaxed. Each method relaxed both states at those spins, and followed each along the line through the minima, with closed shells kept unpolarised. Lower electronic states were searched for at both minima's structures, and not at the other points. The points take a looser SCF tolerance than the default, which moved a test's energy by under 0.2 meV. Where the carrier leaves its orbital on the defect, the difference of the two curves is extended as a straight line. Levels have Kumagai and Oba's correction (Phys. Rev. B 89, 195205), and count from that method's own band edges. The ions beyond the cell are added, as a second vibration that a point charge displaces, to the relaxation energies, Huang–Rhys factors, light, barriers and cross-sections. Cross-sections follow Alkauskas, Yan and Van de Walle (Phys. Rev. B 90, 075202), on each method's anharmonic curves. All take HSE06's electron–phonon coupling with the bands within 26 meV of the edge, uncorrected for the cell's charge, and a point charge's Sommerfeld factor at HSE06's harmonic mean mass. That analysis is by our own code. There is no spin–orbit coupling, dispersion term, vibrational entropy or narrowing of the gap by vibrations.", "lab_check": {"result": "This kind missed most of the marks that were set before it was compared with measurements. Only its levels passed. The figures are HSE06's, mostly for Si, Ge and GaN, and no gate oxide or silicon nitride was checked.", "levels": "Passed in HSE06 and DD-r²SCAN, and missed in the other two. 55 of 57 were found, and missed by 0.13 eV on average (10% of the gap), and by up to 0.67. DD-r²SCAN's missed by 0.13, HISS's by 0.18 and r²SCAN's by 0.28. Differences within a host missed by 0.14 eV, which is 90% of their mean size, though those over 0.2 eV had the right sign in 93% of pairs. The only three in oxides (Ga₂O₃ and ZnO) were all about 0.4 eV too shallow (34 to 71% of their depth). HSE06's gaps of GaN and AlN are 8% too narrow, and the other hybrids' 5 to 16% too wide. Oxides' gaps may be further off.", "relaxation_energies": "Missed. 20 were too large by 0.17 eV on average (53% of the measured mean), as an offset and not a factor, and the other hybrids' were larger still. In GaN about 0.07 eV of that comes from how the measured ones are defined. Changes within a host were good to 28%, and those over 0.1 eV had the right sign in 96% of pairs. Ten phonon energies were 37% too low, largely as they leave out the ions beyond the cell.", "light": "Missed. All 16 energies were too low, by 0.45 eV on average (17%; DD-r²SCAN's missed by 12% and HISS's by 11%) and by up to 1.3 in ZnO, though changes over 0.2 eV within a host all had the right sign. Ten widths in GaN were within 11% on average, but their order was unreliable.", "cross_sections": "Missed badly. 30 of 44 got a value. The 16 that release under three times their relaxation energy were off by a median factor of 10, and by up to 10⁵. The other 14 were off by a median factor of about 6,000, and by up to 10¹⁰ or more, nearly all too low, as were all 7 at attractive centres.", "barriers": "Missed. The cross-sections' own had a value for only 11, which missed by 0.02 eV on average, or as much as their size. Of the 16 classical barriers on the curves, 8 were under 0.1 eV, and the rest were 0.12 to 2.3 eV. So a high barrier or a small cross-section here doesn't show that the real capture is slow."}, "known_error": "A random sample, of 69 levels of 25 defects, was repeated in HSE06 in a cell about twice as large, at one k-point. In gaps over 2 eV the levels moved by 0.3% of the gap on average, the relaxation energies by 1.5% of their mean and the barriers by 5% of theirs. In narrower gaps those were 1.3%, 7% and 27%, the last mostly in a few cases. Cross-sections typically moved under twofold, but at worst by over 10⁵ (in Ge). By the later, fuller set of those repeats, about one in nine distances between the minima, and one in seven Huang–Rhys factors, moved by 10% or more. Searching 26 crossings in all coordinates changed their barriers by about 20% of their mean, and lowered 5 by over 0.1 eV. In a small cell, VASP's HSE06 repeated 172 sums of the two relaxation energies to 0.3% of their mean in the wider gaps, and to 0.5% in the narrower. In one more it ended in another electronic state, and was 55% higher. A barrier that rests on an extended curve is rough. Searching 61 defects again, with three times the random moves, found a lower state at 7 of their 183 stable charges (4%).", "definitions": "Q is the mass-weighted distance along the straight line from the higher charge's minimum (x = 0) to the lower's (x = 1). A charge's relaxation energy is its energy at the other's structure above its own minimum. Its phonon energy is from the cell's curvature along Q about that minimum, and its Huang–Rhys factor counts the phonons in its relaxation. A barrier on the curves is the least classical energy at which the two states meet, with the carrier at its band's edge. Tunnelling or a crossing off the line can make a real activation energy far lower, and a repulsive centre's field adds to it. Marcus's is (released − λ)²/4λ, for the mean relaxation energy λ, where the two are within twofold. A capture is inverted if it releases more than the final charge's relaxation energy. Light's energies are vertical ones, between the level and that band's edge. They're given where they lie in the gap and both charges keep the carrier on the defect, and don't show that it glows. A width is at half height, for a Gaussian. It takes one vibration along the line for all those in the cell, and so is narrower than they would give wherever soft and stiff ones both take part. A cross-section is for direct capture by many phonons alone, into one final structure, and is the coefficient over √(3kT/m), with the density-of-states mass. It leaves out capture through excited or hydrogen-like states, other vibrations, Auger capture and light, so a real one can be far larger. The carrier is taken to be in its band, though many oxides trap holes by themselves. A host's atom between the sites, with an empty site beside it, has sometimes just swung aside by about 1 Å, with its bonds whole. A small v is a vacancy.", "notes_with_values_in_HSE06_unless_they_name_another_method": ["Some of these results are doubtful; see the notes after them."], "band_gap_eV": {"HSE06": 7.82, "DD-r²SCAN": 10.58, "HISS": 8.97, "r²SCAN": 6.61}, "level_above_valence_band_eV": {"HSE06": 2.84, "DD-r²SCAN": 4.65, "HISS": 3.49, "r²SCAN": 2.13}, "distance_between_the_minima_u½Å": {"HSE06": 3.77, "DD-r²SCAN": 4.66, "HISS": 4.6, "r²SCAN": 4.37}, "longest_move_of_an_atom_Å": {"HSE06": 0.33, "DD-r²SCAN": 0.58, "HISS": 0.62, "r²SCAN": 0.63}, "part_of_each_relaxation_energy_from_ions_beyond_the_cell_eV": 0.33, "states": [{"charge": 0, "net_spin_μB": 1, "structure_in_HSE06": "One P lies on a 4-fold site of Si, with 5 O at 1.57 to 1.74 Å. One O lies between the sites, with 1 P at 1.57 Å, 2 O at 2.03 to 2.21 Å and 1 Si at 2.37 Å. Those two atoms are 1.57 Å apart.", "relaxation_is_a_rough_one_from_an_extended_curve_in": "r²SCAN", "relaxation_energy_eV": {"HSE06": 1.94, "DD-r²SCAN": 2.32, "HISS": 2.21, "r²SCAN": 1.69}, "phonon_energy_meV": {"HSE06": 31, "DD-r²SCAN": 31, "HISS": 31, "r²SCAN": 30}, "Huang_Rhys_factor": {"HSE06": 55.0, "DD-r²SCAN": 67.0, "HISS": 63.0, "r²SCAN": 48.0}}, {"charge": -1, "net_spin_μB": 0, "structure_in_HSE06": "One P lies on a 4-fold site of Si, with 5 O at 1.57 to 1.67 Å and 1 Si at 2.59 Å. One O lies between the sites, with 1 P at 1.57 Å, 1 Si at 1.83 Å and 2 O at 2.18 to 2.28 Å. Those two atoms are 1.57 Å apart.", "relaxation_energy_eV": {"HSE06": 2.24, "DD-r²SCAN": 2.26, "HISS": 2.33, "r²SCAN": 2.22}, "phonon_energy_meV": {"HSE06": 45, "DD-r²SCAN": 46, "HISS": 48, "r²SCAN": 48}, "Huang_Rhys_factor": {"HSE06": 45.0, "DD-r²SCAN": 44.0, "HISS": 44.0, "r²SCAN": 42.0}}], "electron_capture": {"reaction": "P_Si–O_i(0) + e⁻ → P_Si–O_i(-1)", "centre": "neutral", "energy_released_eV": {"HSE06": 4.98, "DD-r²SCAN": 5.93, "HISS": 5.49, "r²SCAN": 4.48}, "barrier_on_the_curves_eV": {"DD-r²SCAN": "over 2.5", "HISS": "over 2.5"}, "Marcus's_barrier_eV": {"HSE06": 1.0, "DD-r²SCAN": 1.44, "HISS": 1.14, "r²SCAN": 0.81}, "emitted_light_eV": {"HSE06": 2.74, "DD-r²SCAN": 3.67, "HISS": 3.16, "r²SCAN": 2.25}, "its_width_at_0_K_eV": {"HSE06": 0.68, "DD-r²SCAN": 0.6, "HISS": 0.61, "r²SCAN": 0.62}, "absorbed_light_that_frees_the_carrier_eV": {"HSE06": 6.92, "DD-r²SCAN": 8.26, "HISS": 7.7}, "direct_multiphonon_cross_section_at_300_K_cm²": {"HSE06": "under 1e-24"}, "in_HSE06": {"coupling_eV_per_u½Å": 0.021, "coupling_taken_at": "P_Si–O_i(-1)", "Sommerfeld_factor_at_300_K": 1.0}}, "hole_capture": {"reaction": "P_Si–O_i(-1) + h⁺ → P_Si–O_i(0)", "centre": "attractive", "energy_released_eV": {"HSE06": 2.84, "DD-r²SCAN": 4.65, "HISS": 3.49, "r²SCAN": 2.13}, "barrier_rests_on_an_extended_curve_in": "HSE06, DD-r²SCAN, HISS and r²SCAN", "barrier_on_the_curves_eV": {"r²SCAN": 0.06}, "Marcus's_barrier_eV": {"HSE06": 0.07, "DD-r²SCAN": 0.6, "HISS": 0.16, "r²SCAN": 0.0}, "emitted_light_eV": {"HSE06": 0.9, "DD-r²SCAN": 2.32, "HISS": 1.28}, "its_width_at_0_K_eV": {"HSE06": 0.64, "DD-r²SCAN": 0.62, "HISS": 0.61}, "absorbed_light_that_frees_the_carrier_eV": {"HSE06": 5.08, "DD-r²SCAN": 6.91, "HISS": 5.81, "r²SCAN": 4.35}, "doubts_on_the_cross_section": "With the coupling at P_Si–O_i(-1) instead, HSE06 gives 6e-16 cm². A value over 1.0e-14 cm² passes what s-wave scattering allows at 300 K, so it only shows that the capture is very fast.", "direct_multiphonon_cross_section_at_300_K_cm²": {"HSE06": 1.2e-14}, "in_HSE06": {"coupling_eV_per_u½Å": 0.012, "coupling_taken_at": "P_Si–O_i(0)", "Sommerfeld_factor_at_300_K": 63.0, "coefficient_at_300_K_cm³_per_s": 6.7e-08, "cross_section_cm²": {"150 K": 1.6e-14, "450 K": 1.2e-14}, "its_activation_energy_near_300_K_eV": 0.0}}, "agreement_between_methods": {"the_level_lies": {"in the gap's lower half": "HSE06, DD-r²SCAN, HISS and r²SCAN"}, "the_lower_barrier_on_the_curves_is": {"the hole's": "HSE06, DD-r²SCAN, HISS and r²SCAN"}, "the_electron's_capture_is": {"inverted": "HSE06, DD-r²SCAN, HISS and r²SCAN"}, "the_hole's_capture_is": {"inverted": "HSE06, DD-r²SCAN, HISS and r²SCAN"}, "range_of_λ_among_the_hybrids_as_percent_of_its_mean": 9}, "atoms_in_HSE06": {"orbital_that_takes_the_carrier": "By Löwdin's projections at x = 0.5 and one k-point, which can make like atoms differ, it has 58% on O1 (mostly p), 29% on O5 (mostly p) and 7% on O4 (mostly p), and 0% on the half of the atoms that is furthest from the defect.", "bonds_and_near_distances_that_change_most_Å_from_0_to_-1": ["Si1–O1 2.374 → 1.825", "Si1–P1 3.029 → 2.589", "O1–O5 2.03 → 2.18", "Si1–O8 1.616 → 1.707", "O5–P1 1.738 → 1.672", "Si1–O6 1.615 → 1.670", "Si1–O7 1.622 → 1.667"], "columns": "atom | place at x = 0, in Å from the defect's middle | move to x = 1, in Å | moments at x = 0 and 1, in μB | Bader charges likewise", "nearest_atoms": ["P1 | -0.10 0.00 -0.78 | 0.16 0.01 0.01 | 0.01 0.00 | 3.91 3.87", "O1 | 0.10 0.00 0.78 | 0.23 -0.06 0.01 | 0.63 0.00 | -1.03 -1.58", "O2 | -0.28 1.36 -1.53 | 0.06 0.03 0.01 | 0.00 0.00 | -1.63 -1.63", "O3 | 0.01 -1.11 -1.89 | -0.06 -0.02 -0.02 | 0.00 0.00 | -1.63 -1.62", "O4 | -1.67 -0.34 -0.50 | 0.10 0.09 0.03 | 0.06 0.00 | -1.59 -1.62", "O5 | 1.62 0.14 -0.57 | 0.11 -0.05 -0.31 | 0.28 0.00 | -1.41 -1.60", "Si1 | 2.47 -0.19 0.81 | -0.31 0.05 -0.07 | 0.01 0.00 | 3.34 3.33", "O6 | 2.09 -1.57 1.57 | 0.02 -0.01 0.04 | 0.00 0.00 | -1.67 -1.66", "O7 | 2.45 1.01 1.90 | -0.14 0.08 -0.04 | 0.00 0.00 | -1.67 -1.67", "O8 | 3.98 -0.37 0.26 | -0.17 0.08 0.09 | 0.00 0.00 | -1.67 -1.66"]}, "curves_in_HSE06": {"columns": "x | Q in u½Å | the cell's energy in eV above its own minimum, of P_Si–O_i(0) | of P_Si–O_i(-1). Brackets mark a point that the curve leaves out, as one charge's electrons are changing their state there or before it, and a dash one that wasn't obtained.", "points": ["-1.26 | -4.74 | 2.593 | 7.231", "-0.92 | -3.48 | 1.399 | 5.490", "-0.61 | -2.29 | 0.603 | 4.064", "-0.30 | -1.12 | 0.143 | 2.878", "0.00 | 0.00 | 0.000 | 1.912", "0.25 | 0.94 | 0.100 | 1.208", "0.50 | 1.89 | 0.397 | 0.614", "0.75 | 2.83 | 0.898 | 0.178", "1.00 | 3.77 | 1.604 | 0.000", "1.23 | 4.65 | (2.258) | 0.209", "1.38 | 5.21 | – | 0.637", "1.54 | 5.81 | – | 1.448", "1.69 | 6.37 | – | 2.660"]}, "host_crystal": {"primitive_cell_Å": ["4.9192 0.0000 0.0000", "-2.4596 4.2602 0.0000", "0.0000 0.0000 5.4160"], "supercell_matrix": [[-2, 1, 0], [-2, -3, 0], [2, 1, 2]], "nearest_image_Å": 13, "means_over_directions_in_r²SCAN": {"optical_permittivity": 2.4, "static_permittivity": 4.5, "mean_longitudinal_optical_phonon_meV": 124}, "masses_of_one_band_and_valley_in_HSE06": {"electron": {"density_of_states": 0.49, "harmonic_mean": 0.49}, "hole": {"density_of_states": 4.2, "harmonic_mean": 3.0}}}, "notes_on_the_results": {"notes_with_values_in_HSE06_unless_they_name_another_method": ["This P_Si–O_i(0) lies 0.38 eV above the lowest that was found at that charge, and so is metastable. The level between the two charges' lowest states is at 3.22 eV from the valence band's edge.", "In DD-r²SCAN, HISS and r²SCAN an atom ended over 0.25 Å from its start, so the values are for another structure than HSE06's.", "In HISS the bound on the electron's barrier holds only on this straight line. Two parabolas with the mean relaxation energy would cross at under half that height, so a bent path may be far lower.", "In HISS and r²SCAN an atom moves by over 0.6 Å, so one straight vibration describes the change only roughly.", "A level that involves a strongly relaxed state can depend on the cell. "]}, "run_times": ["HSE06 relaxation and search for lower electronic states in our DFT code, 4 runs (145 atoms): 19 to 38 s each on one H100.", "HSE06 in our DFT code: both charges' relaxations, the points of both curves, and the searches for lower electronic states (145 atoms): 117 s on one H100.", "HSE06 relaxation of the perfect supercell, and band edges in the primitive cell, in our DFT code (144 atoms): 15 s on one H200.", "HSE06 electron–phonon couplings with the band edges in our DFT code (145 atoms): 106 s on one H100.", "DD-r²SCAN in our DFT code: both charges' relaxations, the points of both curves, and the searches for lower electronic states (145 atoms): 187 s on one H100.", "DD-r²SCAN relaxation of the perfect supercell, and band edges in the primitive cell, in our DFT code (144 atoms): 14 s on one H200.", "HISS in our DFT code: both charges' relaxations, the points of both curves, and the searches for lower electronic states (145 atoms): 218 s on one H100.", "HISS relaxation of the perfect supercell, and band edges in the primitive cell, in our DFT code (144 atoms): 24 s on one H200.", "r²SCAN in our DFT code: both charges' relaxations, the points of both curves, and the searches for lower electronic states (145 atoms): 650 s on 32 vCPUs (AMD EPYC 9755).", "r²SCAN relaxation of the perfect supercell, and band edges in the primitive cell, in our DFT code (144 atoms): 10 s on 32 vCPUs (AMD EPYC)."]}